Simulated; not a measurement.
{"formula": "CaCu8As4", "space_group": "I4/m", "property": "electric field gradients and quadrupole couplings", "method": {"name": "r²SCAN", "program": "dft", "known_error": "In our tests on 74 crystals, 83 quadrupole couplings of various elements lay typically 10% from the measured ones, and within 25% four times in five, though small ones can be far off."}, "notes": ["The gradients are for atoms at rest. Vzz is the tensor's principal value of largest size. A coupling is the size of eQVzz/h, for the isotope's tabulated quadrupole moment Q (Stone, IAEA, INDC(NDS)-0833, 2021). A site's number counts its element's sites in the structure's order."], "caution": "Some of these results are doubtful; see the notes after them.", "structure": {"cell": {"a": 10.251, "c": 3.847}, "sites": [["Ca", "2a", 0, 0, 0], ["Cu", "8h", 0.0276, 0.3741, 0], ["Cu", "8h", 0.205, 0.6825, 0], ["As", "8h", 0.2576, 0.4368, 0]], "relaxed_in": "r²SCAN", "starting_structure": "a guess, made by putting other elements into another crystal's structure, and relaxing or resizing it with learned potentials"}, "values": {"sites": {"Ca": {"Vzz_1e21_V_per_m2": -0.76, "asymmetry": 0.0, "isotope": "43Ca", "quadrupole_coupling_size_MHz": 0.746, "highest_NQR_line_MHz": 0.16}, "Cu1": {"Vzz_1e21_V_per_m2": 2.44, "asymmetry": 0.36, "Vzz_axis": "at right angles to c (towards a neighbouring Cu)", "isotope": "63Cu", "quadrupole_coupling_size_MHz": 13.0, "highest_NQR_line_MHz": 6.63}, "Cu2": {"Vzz_1e21_V_per_m2": 1.64, "asymmetry": 0.03, "Vzz_axis": "at right angles to c", "isotope": "63Cu", "quadrupole_coupling_size_MHz": 8.75, "highest_NQR_line_MHz": 4.37}, "As": {"Vzz_1e21_V_per_m2": -3.87, "asymmetry": 0.12, "isotope": "75As", "quadrupole_coupling_size_MHz": 29.1, "highest_NQR_line_MHz": 14.6}}}, "ground_state": {"method": "r²SCAN", "program": "dft", "energy_above_hull_meV_per_atom": 22, "magnetic_order": "none"}, "notes_on_the_results": {"notes": ["By Löwdin's projections, Cu1's d orbitals hold 9.77 electrons, and dxy + dx²−y² − (dxz + dyz)/2 − dz² is −0.05, with z along the axis of Vzz; Cu2's d orbitals hold 9.76 electrons, and dxy + dx²−y² − (dxz + dyz)/2 − dz² is −0.01, with z along the axis of Vzz. These counts move charge from anions to cations, so they compare only between sites with like neighbours, and to about 0.03 electron. A positive imbalance makes Vzz more positive, but uneven p orbitals, which aren't counted, often outweigh it.", "At Ca and As, a coarser mesh of k-points may change the gradient by up to a quarter, or by 0.04 × 10²¹ V/m² where it is small."]}, "run_times": {"this_property": ["r²SCAN single point with electric field gradients, 2 runs (13 atoms): 12 s (648 k-points) and 26 s (1,029 k-points) on 16 vCPUs (Intel Xeon).", "r²SCAN single point (13 atoms, 648 k-points): 31 s on 16 vCPUs (Intel Xeon).", "Together these used 18 vCPU-minutes."]}}